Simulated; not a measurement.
{"formula": "RbCaNpBr6", "space_group": "P-31c", "property": "relaxed structure and formation energy", "method": {"name": "r²SCAN+U (U = 1 eV on Np)", "program": "dft", "known_error": "On 18 oxides and halides of Np and Pu in our tests, each left out of the fit of its elements' energies, it missed measured formation enthalpies by 0.04 eV per atom on average, but, partly against estimated enthalpies, it put some halides 0.05 to 0.27 too low."}, "notes": ["A learned potential took the relaxation's first steps, and DFT finished it. No distortion of lower symmetry was looked for, except any that an order of spins or orbitals brings, so the crystal may be unstable against one.", "The values with spin–orbit coupling rest on a further run, with no atom moved and the spins started along c. All the others leave it out.", "The hull is built from a list of measured and predicted phases of these elements, in the same method. Most of those were relaxed by a learned potential and then loosely by DFT, which in a few left the potential's cell as it was.", "The energies of the metals with a U, and of O₂, F₂ and Cl₂, each have a shift that is fitted to measured formation enthalpies.", "In our tests on halides, partly against estimated enthalpies, the method favoured trivalent Np too much, by up to 0.25 eV per atom, which bears on the energy above the hull.", "The formation energy is relative to bcc Rb, fcc Ca, Np's fitted energy and solid Br₂.", "Our list of phases has no other structure of this formula, so none was compared.", "The moments on neptunium are the spins alone, without the orbital moment, which opposes the spin and is usually as large or larger. The real moments on neptunium, and their order, may be quite different, or they may vanish.", "Neptunium has no stable isotope, so this crystal is radioactive.", "The formation energy isn't corrected for spin–orbit coupling.", "In our tests on NpO₂ and PuO₂, the gap in r²SCAN+U was 0.9 to 1.4 eV too narrow (against the measured gaps in McCleskey et al., J. Appl. Phys. 113, 013515, 2013).", "With spin–orbit coupling a gap in r²SCAN+U is usually too narrow, so it needn't be nearer the real one than the gap without.", "r²SCAN+U can choose the wrong magnetic order, or give one to a crystal that really has none."], "caution": "Some of these results are doubtful; see the notes after them.", "values": {"formation_energy_eV_per_atom": -2.092, "energy_above_hull_meV_per_atom": 24, "band_gap_eV": 2.85, "gap_is_direct": false, "least_direct_gap_eV": 2.86, "density_g_per_cm3": 3.83, "volume_Å3_per_atom": 40.51, "magnetic_order": "ferromagnetic", "kind_of_order_is_decided_in_this_method": false, "net_moment_μB_per_formula_unit": 4.0, "band_gap_with_spin_orbit_eV": 2.72, "dimensions_of_bonding": 3, "is_polar": false, "nearest_neighbours_Å": {"Ca–Br": 2.9, "Np–Br": 2.92, "Rb–Br": 3.46}, "neighbours": {"Rb": "6 Br at 3.46 Å [RbBr₆ octahedron]", "Ca": "6 Br at 2.90 Å [CaBr₆ octahedron, angles 82 to 96°]", "Np": "6 Br at 2.92 Å [NpBr₆ octahedron, angles 82 to 96°]", "Br": "1 Ca at 2.90 Å, 1 Np at 2.92 Å and 1 Rb at 3.46 Å"}, "lowest_mixture_of_other_formulas": [{"formula": "Rb2NpBr5", "space_group": "Pnma", "share_of_atoms": 0.444, "formation_energy_eV_per_atom": -2.038, "structure_is_by_analogy": true}, {"formula": "CaBr2", "space_group": "R-3m", "share_of_atoms": 0.333, "formation_energy_eV_per_atom": -2.313, "structure_is_from": "Alexandria"}, {"formula": "NpBr3", "space_group": "P6_3/m", "share_of_atoms": 0.222, "formation_energy_eV_per_atom": -1.975, "structure_is_from": "the Materials Project"}], "energy_above_that_mixture_meV_per_atom": 24}, "structure": {"cell": {"a": 7.596, "c": 14.595}, "sites": [["Rb", "2b", 0, 0, 0], ["Ca", "2c", "1/3", "2/3", 0.25], ["Np", "2d", "2/3", "1/3", 0.25], ["Br", "12i", -0.002, 0.3689, 0.638]], "relaxed_in": "r²SCAN+U (U = 1 eV on Np)", "before_relaxation": {"source": "a calculated one from the Alexandria database", "space_group": "P-31c", "cell": {"a": 7.602, "c": 14.971}, "sites": [["Rb", "2b", 0, 0, 0], ["Ca", "2c", "1/3", "2/3", 0.25], ["Np", "2d", "2/3", "1/3", 0.25], ["Br", "12i", 0.0016, 0.373, 0.6399]]}}, "notes_on_the_results": {"notes": ["Through its 6 Br, Ca shares edges with 3 Np. Through its 6 Br, Np shares edges with 3 Ca. That count leaves out Rb.", "The CaBr₂ in the mixture lies 8 meV per atom below a measured form, which is in space group Pnnm (COD 4031227).", "The magnetic order is undecided, since the lowest states are too close to rank with confidence. The spins lie 7.6 Å or more apart and hardly couple, so they would be paramagnetic at all but the lowest temperatures.", "Occupations of the f shells' natural orbitals, out of 1 for each spin, with U = 1 eV on Np: Np, majority 1.00 × 4, 0.04, 0.02 × 2 and minority 0.04, 0.03 × 2, 0.01 × 3, 0.00. These 5f orbitals are found without spin–orbit coupling, which would mix them, so the real states are combinations of them.", "The electrons with a U may settle in several states, and this is the lowest that a search found in this cell.", "The band gap is indirect, from Γ to M. Both edges of the gap belong to the majority spin. The least direct gap within one spin lies at Γ."]}, "run_times": {"relaxation_and_ground_state": ["The learned potential PET-OMat, first guess at the structure, which DFT may not use (18 atoms): 10 s on 4 vCPUs (Intel Xeon).", "r²SCAN+U single point, 7 runs (18 atoms, spin-polarised): from 38 s (12 k-points, light settings) to 2.4 min (18 k-points) on 4 vCPUs (Intel Xeon), summing to 9.2 min.", "r²SCAN+U single point, 4 runs (36 atoms, spin-polarised, light settings): from 21 s (9 k-points) to 86 s (16 k-points) on 16 vCPUs, summing to 3.3 min.", "r²SCAN+U search for the lowest filling of the orbitals, 2 runs (18 atoms, 4 k-points, spin-polarised, light settings): 34 s each on 4 vCPUs (Intel Xeon).", "r²SCAN+U relaxation, 3 runs (18 atoms, spin-polarised): from 50 s (75 k-points, 2 steps) to 2.1 min (18 k-points, 9 steps) on 16 vCPUs, summing to 4.0 min.", "r²SCAN+U single point with band energies, 3 runs (18 atoms, spin-polarised): from 20 s (12 k-points, bands at 10 k-points) to 50 s (75 k-points, bands at 20 k-points) on 16 vCPUs (Intel Xeon), summing to 2.0 min.", "r²SCAN+U+SOC single point with band energies, 2 runs (18 atoms, 12 k-points): 3.1 min (bands at 10 k-points) and 15 min (with a search for the band edges over many further k-points) on 16 vCPUs (Intel Xeon).", "Together these used 8.1 vCPU-hours."]}}